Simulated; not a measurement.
{"formula": "C10H8Cl2N2S2Sn", "space_group": "C2/c", "property": "refractive index and optical absorption", "method": {"name": "r²SCAN+rVV10 by independent particles, moved to HSE06's gap, without excitons, local fields, phonons or spin–orbit coupling", "program": "dft", "known_error": "In our tests on three crystals of molecules or rare-gas atoms the refractive index was 6 to 9% too high, partly because their relaxed cells are denser than the measured ones."}, "notes": ["Local fields, which are strong in a molecule or a molecular ion, would lower the index most along its bonds, and can halve the birefringence.", "The onsets rest on HSE06's gap, which is too narrow in such crystals, and leave out excitons, which lower a real edge and so take back much of that error, or reverse it. In our two tests, that gap lay 0.3 and 0.4 eV above the measured edge of absorption.", "The remaining notes are on the crystal's structure and ground state.", "In a crystal of molecules, the gap in r²SCAN+rVV10 was typically 35 to 45% narrower than by G₀W₀ in our tests."], "values": {"refractive_index_at_long_wavelengths": 1.91, "electronic_permittivity": 3.66, "refractive_index_at_589_nm": 1.98, "refractive_index_at_589_nm_by_polarisation": {"at 10° from c": 1.91, "along b": 1.97, "at 20° from a": 2.07}, "birefringence_at_long_wavelengths": 0.135, "birefringence_at_589_nm": 0.161, "abbe_number": 17, "onset_of_direct_absorption_at_1_per_μm_eV": 3.61, "onset_above_band_gap_eV": 0.15, "onset_of_direct_absorption_at_10_per_μm_eV": 3.94, "direct_absorption_at_589_nm_per_μm": 0, "efficiency_of_an_ideal_solar_cell_0.5_μm_thick_by_direct_absorption_percent": 0.9}, "structure": {"cell": {"a": 6.236, "b": 12.81, "c": 16.393, "beta": 100.11}, "sites": [["N", "8f", 0.052, 0.0092, 0.1613], ["H", "8f", 0.0612, 0.1983, 0.5217], ["H", "8f", 0.1388, 0.429, 0.8092], ["H", "8f", 0.1505, 0.4226, 0.5052], ["H", "8f", 0.1972, 0.3025, 0.9264], ["Sn", "4e", 0, 0.8803, 0.25], ["C", "8f", 0.0286, 0.1452, 0.4694], ["C", "8f", 0.146, 0.0092, 0.3882], ["C", "8f", 0.1739, 0.1446, 0.0825], ["C", "8f", 0.191, 0.0776, 0.4552], ["C", "8f", 0.2083, 0.0753, 0.148], ["S", "8f", 0.1745, 0.4182, 0.1409], ["Cl", "8f", 0.1919, 0.2457, 0.6806]], "relaxed_in": "r²SCAN+rVV10", "starting_structure": "a measured one from the Crystallography Open Database"}, "ground_state": {"method": "r²SCAN+rVV10", "program": "dft", "energy_above_hull_meV_per_atom": 253, "magnetic_order": "none"}, "notes_on_the_results": {"notes": ["Every transition is moved up by 0.69 eV, which makes the least direct gap 3.47 eV, as in HSE06. That is also its band gap, to within 0.02 eV.", "The transition across r²SCAN+rVV10's least direct gap, at Γ, is weak: its Kane energy 2|p|²/m is 0.07 eV, as a mean over polarisations. The first transition at that point whose mean Kane energy is 1 eV or more lies 0.49 eV higher.", "Some polarisation reaches 1 per μm at 3.56 eV, and at 3.70 eV all of them do, a spread of 0.14 eV. The first polarisation lies at 5° from a and the last nearly perpendicular to the ab plane, 88° apart.", "Up to 10 eV, the mean ε₂, smoothed by 0.1 eV, has peaks of 2.5 at 4.2 eV, 3.6 at 5.0 eV and 3.8 at 6.3 eV."]}, "run_times": {"this_property": ["HSE06 single point with band energies (50 atoms, 20 k-points, bands at 4 k-points): 38 s on 32 vCPUs (AMD EPYC).", "r²SCAN+rVV10 single point with independent-particle optics (50 atoms, 30 k-points, 240 bands, k·p interpolation between the k-points): 46 s on 16 vCPUs (AMD EPYC).", "r²SCAN+rVV10 single point with independent-particle optics (50 atoms, 30 k-points, 1 k-point for the optics, 76 empty bands): 23 s on 16 vCPUs (AMD EPYC).", "Together these used 39 vCPU-minutes."]}}